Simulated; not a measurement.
{"formula": "Ca2Pt3AgAl4", "space_group": "P-4m2", "property": "orbital make-up of the electronic states", "method": {"name": "r²SCAN, with Löwdin's projections of the states", "program": "our DFT code", "known_error": "In our tests on 61 crystals, our DFT code and VASP agreed within 0.05 eV on a centre and 1 point on a share nine times in ten, but another choice of orbitals often changes a share by 10 to 60% of itself, and typically moves a centre by 0.1 eV, or by 0.3 for an early metal's d and 0.7 for a metal's p."}, "notes": ["Our DFT code projects the states on free atoms' orbitals, made orthogonal by Löwdin's method, and our own script averages over energy, so counts and shares are approximate.", "A shell's centre is the mean energy of the middle 80% of its filled states, over all its element's atoms, and its marks are the means around their 10% and 90% points. Its count includes its share of the bonds, so a formally empty shell has one too.", "Energies are from the Fermi level, and states are counted down to −12 eV, or −17 for Al 3p. A shell may have gaps between its marks, so its centre is a mean and needn't be a level. Weight in a distant band can pull a mark far out, and the centre too.", "Densities of states are of both spins, and are converged to about 5%, except beside narrow peaks and in dips. Those at the Fermi level are averaged over about 0.1 eV, so beside a steep edge they take in its tail.", "The rest of the states lies in shells that aren't named, such as most elements' outer s, or in no orbital, as between the atoms. Most metals' empty p shells aren't projected on, so their neighbours' counts and shares take in part of that weight.", "The empty d shell of Ca is projected on for the shares, and not for the counts.", "The d shell of Ca is wide enough to take in part of the neighbours' states, so its weight at the Fermi level can be too high.", "These states are calculated without spin–orbit coupling, which would split Pt 5d."], "structure": {"cell": {"a": 4.296, "c": 10.341}, "sites": [["Ca", "2g", 0, 0.5, 0.2506], ["Pt", "1a", 0, 0, 0], ["Pt", "2g", 0, 0.5, 0.6302], ["Ag", "1b", 0.5, 0.5, 0], ["Al", "1c", 0.5, 0.5, 0.5], ["Al", "1d", 0, 0, 0.5], ["Al", "2g", 0, 0.5, 0.8686]], "relaxed_in": "r²SCAN", "starting_structure": "a calculated one from the Alexandria database"}, "values": {"filled_shells": {"Pt 5d": {"electrons_per_atom": 9.2, "centre_eV": -3.85, "lower_mark_eV": -5.2, "upper_mark_eV": -2.6}, "Ag 4d": {"electrons_per_atom": 9.8, "centre_eV": -5.92, "lower_mark_eV": -6.8, "upper_mark_eV": -4.4}, "Al 3p": {"electrons_per_atom": 2.4, "centre_eV": -3.33, "lower_mark_eV": -6.8, "upper_mark_eV": -0.4}}, "states_at_the_fermi_level_per_eV_per_atom": 0.52, "mean_states_per_eV_per_atom_in_ranges_from_the_fermi_level": {"−1.5 to 0 eV": 0.37, "−0.3 to 0 eV": 0.45, "0 to 0.3 eV": 0.54, "0 to 1.5 eV": 0.43}, "shares_at_the_fermi_level_percent": {"Al 3p": 46, "Ca 3d": 20, "Pt 5d": 16, "Ag 4d": 1, "the rest": 17}, "states_at_the_fermi_level_per_eV_per_atom_of_its_element": {"Ca 3d": 0.51, "Pt 5d": 0.28, "Ag 4d": 0.075, "Al 3p": 0.6}}, "ground_state": {"method": "r²SCAN", "program": "our DFT code", "energy_above_hull_meV_per_atom": 35, "magnetic_order": "none"}, "notes_on_the_results": {"notes": ["Within 1.5 eV of the Fermi level the density of states, per eV and atom and averaged over about 0.1 eV, is highest (0.55) at +0.15 eV. Within 1.5 eV of the Fermi level it is lowest (0.29) at the lower end of that range."]}, "run_times": {"this_property": ["Our DFT code, r²SCAN single point with density of states, 2 runs (10 atoms, 256 k-points, 1,575-point k-mesh for the density of states): 16 to 21 s each on 16 vCPUs (AMD EPYC).", "Of these, the runs added for the analysis of the shells (methods run: r²SCAN) used 5.6 vCPU-minutes.", "Of these, the runs added for the analysis of the Fermi level (methods run: r²SCAN) used 4.3 vCPU-minutes.", "A calculation may also rest on runs that weren't added for it."]}}